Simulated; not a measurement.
{"formula": "MnNiRhIn", "space_group": "F-43m", "property": "relaxed structure and formation energy", "method": {"name": "r²SCAN", "program": "dft", "known_error": "On magnetic metals in our tests, it missed measured formation enthalpies by 0.08 eV per atom and volumes by 2% on average. Its competing phases and elements may have used any of our builds. Put on one zero, their energies agreed within 0.13 meV per atom in nine of ten, but about one magnetic run in fifty ended in another state."}, "notes": ["A learned potential took the relaxation's first steps, and DFT finished it. No distortion of lower symmetry was looked for, except any that an order of spins or orbitals brings, so the crystal may be unstable against one.", "The hull is built from a list of measured and predicted phases of these elements, in the same method. Most of those were relaxed by a learned potential and then loosely by DFT, which in a few left the potential's cell as it was.", "In our tests the cohesive energies of 22 transition metals missed by 0.4 eV per atom on average, and a compound carries its elements' errors in proportion.", "The states at the Fermi level are averaged over about 0.1 eV.", "Our list of phases has no other structure of this formula, so none was compared.", "r²SCAN can give a metal moments that are too large, or that the real one lacks, and can choose the wrong order."], "structure": {"cell": {"a": 6.161}, "sites": [["Mn", "4a", 0, 0, 0], ["Ni", "4c", 0.25, 0.25, 0.25], ["Rh", "4d", 0.75, 0.75, 0.75], ["In", "4b", 0.5, 0.5, 0.5]], "relaxed_in": "r²SCAN", "before_relaxation": {"source": "a calculated one from the Open Quantum Materials Database", "space_group": "F-43m", "cell": {"a": 6.174}, "sites": [["Mn", "4a", 0, 0, 0], ["Ni", "4c", 0.25, 0.25, 0.25], ["Rh", "4d", 0.75, 0.75, 0.75], ["In", "4b", 0.5, 0.5, 0.5]]}}, "values": {"formation_energy_eV_per_atom": -0.368, "energy_above_hull_meV_per_atom": 40, "cohesive_energy_eV_per_atom": 4.3, "band_gap_eV": 0.0, "states_at_fermi_level_per_eV_per_atom": 0.27, "unenhanced_sommerfeld_coefficient_mJ_per_K2_per_mol_of_atoms": 0.63, "density_g_per_cm3": 9.41, "volume_Å3_per_atom": 14.62, "magnetic_order": "ferromagnetic", "kind_of_order_is_decided_in_this_method": true, "net_moment_μB_per_formula_unit": 5.04, "dimensions_of_bonding": 3, "is_polar": false, "nearest_neighbours_Å": {"Mn–Ni": 2.67, "Mn–Rh": 2.67, "Ni–In": 2.67}, "neighbours": {"Mn": "4 Ni at 2.67 Å, 4 Rh at 2.67 Å and 6 In at 3.08 Å", "Ni": "4 In at 2.67 Å, 4 Mn at 2.67 Å and 6 Rh at 3.08 Å", "Rh": "4 Mn at 2.67 Å, 4 In at 2.67 Å and 6 Ni at 3.08 Å", "In": "4 Ni at 2.67 Å, 4 Rh at 2.67 Å and 6 Mn at 3.08 Å"}, "lowest_mixture_of_other_formulas": [{"formula": "MnNi", "space_group": "Pm-3m", "share_of_atoms": 0.432, "formation_energy_eV_per_atom": -0.292, "structure_is_from": "the Materials Project"}, {"formula": "MnRh6In5", "space_group": "Cmmm", "share_of_atoms": 0.273, "formation_energy_eV_per_atom": -0.533, "structure_is_from": "Alexandria"}, {"formula": "Rh5In6", "space_group": "P-3m1", "share_of_atoms": 0.25, "formation_energy_eV_per_atom": -0.512, "structure_is_from": "our own calculations"}, {"formula": "MnNi3", "space_group": "Pm-3m", "share_of_atoms": 0.045, "formation_energy_eV_per_atom": -0.203, "structure_is_from": "the Materials Project"}], "energy_above_that_mixture_meV_per_atom": 40}, "notes_on_the_results": {"notes": ["The formation energy is relative to antiferromagnetic δ-Mn (lower in r²SCAN than its usual form), ferromagnetic fcc Ni, fcc Rh and tetragonal In."]}, "run_times": {"relaxation_and_ground_state": ["The learned potential PET-OMat, first guess at the structure, which DFT may not use (4 atoms): 9 s on 4 vCPUs (AMD EPYC).", "r²SCAN single point, 7 runs (spin-polarised): from 7 s (4 atoms, 6×6×6 k-mesh) to 46 s (8 atoms, 720 k-points) on 4 vCPUs (Intel Xeon), summing to 2.6 min.", "r²SCAN single point, 2 runs (16 atoms, 256 k-points, spin-polarised, light settings): 11 to 13 s each on 16 vCPUs (AMD EPYC).", "r²SCAN relaxation (4 atoms, 9×9×9 k-mesh, spin-polarised, 4 steps): 19 s on 4 vCPUs (Intel Xeon).", "r²SCAN relaxation, 3 runs (spin-polarised): from 12 s (4 atoms, 15×15×15 k-mesh, 4 steps) to 19 s (8 atoms, 360 k-points, 8 steps) on 16 vCPUs (AMD EPYC), summing to 43 s.", "r²SCAN single point with band energies (4 atoms, 15×15×15 k-mesh, bands at 132 k-points, spin-polarised): 38 s on 4 vCPUs (Intel Xeon).", "Together these used 33 vCPU-minutes."]}}